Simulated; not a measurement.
{"formula": "C6H6BBrO2", "space_group": "P-1", "property": "electric field gradients and quadrupole couplings", "method": {"name": "r²SCAN+rVV10", "program": "dft", "known_error": "In our tests on 74 crystals, 83 quadrupole couplings of various elements lay typically 10% from the measured ones, and within 25% four times in five, though small ones can be far off."}, "notes": ["The gradients are for atoms at rest. Vzz is the tensor's principal value of largest size. A coupling is the size of eQVzz/h, for the isotope's tabulated quadrupole moment Q (Stone, IAEA, INDC(NDS)-0833, 2021). A site's number counts its element's sites in the structure's order.", "Our tests had no ²H. Where water or a CH₃, NH₃ or NH₄ group turns, a measured coupling is an average, and can be far smaller.", "The remaining notes are on the crystal's structure and ground state.", "In a crystal of molecules, the gap in r²SCAN+rVV10 was typically 35 to 45% narrower than by G₀W₀ in our tests."], "structure": {"cell": {"a": 4.954, "b": 7.109, "c": 10.614, "alpha": 106.31, "beta": 96.27, "gamma": 99.84}, "sites": [["C", "2i", 0.0216, 0.1464, 0.1857], ["C", "2i", 0.0499, 0.8608, 0.3178], ["C", "2i", 0.1911, 0.1576, 0.7686], ["C", "2i", 0.2024, 0.0138, 0.8336], ["C", "2i", 0.26, 0.1593, 0.2744], ["C", "2i", 0.276, 0.0181, 0.3408], ["H", "2i", 0.2339, 0.5741, 0.9909], ["H", "2i", 0.3671, 0.2799, 0.784], ["H", "2i", 0.4108, 0.3701, 0.1], ["H", "2i", 0.391, 0.0282, 0.9011], ["H", "2i", 0.463, 0.0306, 0.4081], ["H", "2i", 0.438, 0.2825, 0.2939], ["B", "2i", 0.005, 0.3047, 0.1109], ["O", "2i", 0.2383, 0.4169, 0.0875], ["O", "2i", 0.2475, 0.6655, 0.9359], ["Br", "2i", 0.0732, 0.6639, 0.4063]], "relaxed_in": "r²SCAN+rVV10", "starting_structure": "a measured one from the Crystallography Open Database"}, "values": {"sites": {"C1": {"Vzz_1e21_V_per_m2": 3.31, "asymmetry": 0.47}, "C2": {"Vzz_1e21_V_per_m2": -3.69, "asymmetry": 0.58}, "C3": {"Vzz_1e21_V_per_m2": 2.51, "asymmetry": 0.26}, "C4": {"Vzz_1e21_V_per_m2": 3.31, "asymmetry": 0.11}, "C5": {"Vzz_1e21_V_per_m2": 3.17, "asymmetry": 0.14}, "C6": {"Vzz_1e21_V_per_m2": 2.56, "asymmetry": 0.26}, "H1": {"Vzz_1e21_V_per_m2": 3.15, "asymmetry": 0.11, "isotope": "2H", "quadrupole_coupling_size_MHz": 0.218, "highest_NQR_line_MHz": 0.169}, "H2": {"Vzz_1e21_V_per_m2": 2.86, "asymmetry": 0.06, "isotope": "2H", "quadrupole_coupling_size_MHz": 0.198, "highest_NQR_line_MHz": 0.151}, "H3": {"Vzz_1e21_V_per_m2": 3.52, "asymmetry": 0.09, "isotope": "2H", "quadrupole_coupling_size_MHz": 0.244, "highest_NQR_line_MHz": 0.188}, "H4": {"Vzz_1e21_V_per_m2": 2.84, "asymmetry": 0.05, "isotope": "2H", "quadrupole_coupling_size_MHz": 0.196, "highest_NQR_line_MHz": 0.15}, "H5": {"Vzz_1e21_V_per_m2": 2.91, "asymmetry": 0.07, "isotope": "2H", "quadrupole_coupling_size_MHz": 0.201, "highest_NQR_line_MHz": 0.154}, "H6": {"Vzz_1e21_V_per_m2": 2.82, "asymmetry": 0.07, "isotope": "2H", "quadrupole_coupling_size_MHz": 0.195, "highest_NQR_line_MHz": 0.149}, "B": {"Vzz_1e21_V_per_m2": 3.11, "asymmetry": 0.44, "isotope": "11B", "quadrupole_coupling_size_MHz": 3.05, "highest_NQR_line_MHz": 1.57}, "O1": {"Vzz_1e21_V_per_m2": 10.5, "asymmetry": 0.49, "isotope": "17O", "quadrupole_coupling_size_MHz": 6.53, "highest_NQR_line_MHz": 1.88}, "O2": {"Vzz_1e21_V_per_m2": 9.77, "asymmetry": 0.34, "isotope": "17O", "quadrupole_coupling_size_MHz": 6.05, "highest_NQR_line_MHz": 1.77}, "Br": {"Vzz_1e21_V_per_m2": 72.7, "asymmetry": 0.07, "Vzz_axis": "towards a neighbouring C", "isotope": "79Br", "quadrupole_coupling_size_MHz": 542, "highest_NQR_line_MHz": 271}}}, "ground_state": {"method": "r²SCAN+rVV10", "program": "dft", "energy_above_hull_meV_per_atom": 182, "magnetic_order": "none"}, "notes_on_the_results": {"notes": ["By Löwdin's projections, Br's p orbital along the axis of Vzz holds 1.21 electrons, and the two across it 1.94 each on average. These counts move charge from anions to cations, so they compare only between sites with like neighbours, and to about 0.03 electron. In our tests such counts followed large changes of a gradient, but not always those of about 10%.", "The remaining notes are on the crystal's structure and ground state.", "Its volume ends 7% smaller than in the measured structure from which it began. The calculation leaves out thermal and zero-point expansion."]}, "run_times": {"this_property": ["r²SCAN+rVV10 single point with electric field gradients (32 atoms, 120 k-points): 18 s on 16 vCPUs (Intel Xeon).", "r²SCAN+rVV10 single point (32 atoms, 120 k-points): 11 s on 16 vCPUs (AMD EPYC).", "Together these used 7.7 vCPU-minutes."]}}